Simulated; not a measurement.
{"formula": "C8H20BiCuI5N", "space_group": "P-1", "property": "band gap", "method": {"name": "HSE06, without phonons or spin–orbit coupling, but for the values that name the coupling", "program": "dft", "known_error": "In our tests on 56 compounds of Tl, Pb or Bi, HSE06 without spin–orbit coupling missed the measured gap by 0.5 eV on average, and was usually too wide."}, "notes": ["HSE06's band edges were sought on its k-mesh, at points where the ground state's bands lie at or near their edges, and where its own levels pointed to a narrower gap. So a place that symmetry doesn't fix is usually taken from those bands, and is only rough.", "The change that spin–orbit coupling makes to the gap is from HSE06 made self-consistent with it.", "HSE06's band edges weren't searched for again with the coupling, so its gap with that may really be narrower.", "In our tests on 16 gaps under 4 eV, HSE06 with the coupling was 0.2 eV narrower than measured on average, and it can be 1 eV narrower in an ionic crystal.", "Coordinates of k are in the reciprocal axes of the conventional cell.", "The remaining notes are on the crystal's structure and ground state.", "r²SCAN binds monovalent Cu in halides too weakly against divalent Cu and the metal, by 0.3 to 0.5 eV for each Cu atom in our tests against measurement. So it makes the real CuCl, CuBr and CuI unstable, and halides with less Cu too stable."], "caution": "The crystal's structure or ground state is in some doubt; see the notes after the results.", "values": {"band_gap_eV": 3.02, "gap_type": "indirect", "valence_top_at": "zone-boundary point k = (0, 0.5, 0)", "conduction_bottom_at": "zone-boundary point k = (0, 0, 0.5)", "least_direct_gap_eV": 3.07, "least_direct_gap_at": "near k = (0.04, −0.36, 0.19)", "band_gap_with_spin_orbit_eV": 2.09, "least_direct_gap_with_spin_orbit_eV": 2.17}, "structure": {"cell": {"a": 8.469, "b": 10.606, "c": 11.22, "alpha": 91.68, "beta": 100.03, "gamma": 98.59}, "sites": [["N", "2i", 0.2215, 0.0778, 0.31], ["H", "2i", 0.0066, 0.0477, 0.3801], ["H", "2i", 0.0636, 0.8026, 0.7766], ["H", "2i", 0.0334, 0.9614, 0.1913], ["H", "2i", 0.0592, 0.7324, 0.6322], ["H", "2i", 0.0534, 0.8729, 0.421], ["H", "2i", 0.102, 0.315, 0.292], ["H", "2i", 0.1016, 0.1112, 0.138], ["H", "2i", 0.1189, 0.8038, 0.2968], ["H", "2i", 0.1617, 0.1638, 0.4633], ["H", "2i", 0.1759, 0.9398, 0.02], ["H", "2i", 0.2177, 0.7876, 0.4446], ["H", "2i", 0.2884, 0.8833, 0.1483], ["H", "2i", 0.3179, 0.246, 0.2357], ["H", "2i", 0.328, 0.0148, 0.4754], ["H", "2i", 0.3538, 0.0352, 0.0957], ["H", "2i", 0.3671, 0.3125, 0.4561], ["H", "2i", 0.3869, 0.9486, 0.3462], ["H", "2i", 0.45, 0.1324, 0.2642], ["H", "2i", 0.4496, 0.6824, 0.5975], ["H", "2i", 0.4878, 0.1912, 0.4907], ["Bi", "2i", 0.3702, 0.3759, 0.8223], ["Cu", "2i", 0.1525, 0.55, 0.048], ["C", "2i", 0.0163, 0.2328, 0.3085], ["C", "2i", 0.0976, 0.1298, 0.3725], ["C", "2i", 0.1412, 0.0285, 0.1824], ["C", "2i", 0.1598, 0.8539, 0.3856], ["C", "2i", 0.2481, 0.9688, 0.1097], ["C", "2i", 0.2837, 0.972, 0.3838], ["C", "2i", 0.3639, 0.1811, 0.3021], ["C", "2i", 0.4448, 0.2532, 0.4204], ["I", "2i", 0.079, 0.3116, 0.9677], ["I", "2i", 0.1627, 0.4426, 0.6075], ["I", "2i", 0.3176, 0.0962, 0.7496], ["I", "2i", 0.3164, 0.5622, 0.2717], ["I", "2i", 0.3734, 0.6652, 0.9249]], "relaxed_in": "r²SCAN+rVV10", "starting_structure": "a measured one from the Crystallography Open Database"}, "ground_state": {"method": "r²SCAN+rVV10", "program": "dft", "energy_above_hull_meV_per_atom": 55, "band_gap_eV": 2.12, "band_gap_with_spin_orbit_eV": 1.31, "magnetic_order": "none"}, "notes_on_the_results": {"notes": ["The remaining notes are on the crystal's structure and ground state.", "The ground state's band edges weren't searched for again with spin–orbit coupling, so its gap with that may be too wide."]}, "run_times": {"this_property": ["HSE06 single point with band energies, 2 runs (72 atoms, 6 k-points): 49 s (bands at 3 k-points) and 1.9 min (bands at 7 k-points) on 32 vCPUs (Intel Xeon).", "HSE06+SOC single point with band energies (72 atoms, 6 k-points, bands at 3 k-points): 6.5 min on 32 vCPUs (Intel Xeon).", "Together these used 4.9 vCPU-hours."]}}